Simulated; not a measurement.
{"formula": "K3(B12H12)Cl", "space_group": "R-3m", "property": "spin–orbit splittings at the band edges", "method": {"name": "r²SCAN with spin–orbit coupling", "program": "dft", "known_error": "In our tests on 11 semiconductors with no atom heavier than tellurium, r²SCAN's split-off energies were typically 5% under the measured ones (in Carrier and Wei, arXiv:cond-mat/0403409), while its gaps are usually too narrow, and its spin splittings have had only one test against measurement (Sakano et al., arXiv:1205.3005)."}, "notes": ["The bands, and so the gap, were made self-consistent with spin–orbit coupling, with no atom moved.", "The crystal has an inversion, which with time reversal keeps every level twofold, so no band's spins are split.", "Coordinates of k are in the reciprocal axes of the conventional cell.", "The remaining notes are on the crystal's structure and ground state.", "The gap in r²SCAN is typically 20 to 30% too narrow, by our tests."], "structure": {"cell": {"a": 9.868, "c": 11.029}, "sites": [["K", "9d", 0.5, 0, 0.5], ["B", "18h", 0.0597, 0.9403, 0.3786], ["B", "18h", 0.097, 0.903, 0.5291], ["H", "18h", 0.1014, 0.8986, 0.2922], ["H", "18h", 0.1655, 0.8345, 0.552], ["Cl", "3a", 0, 0, 0]], "relaxed_in": "r²SCAN", "starting_structure": "a guess, made by putting other elements into a known structure and scaling its cell"}, "values": {"r²SCAN_gap_without_the_coupling_eV": 5.71, "r²SCAN_gap_with_the_coupling_eV": 5.7, "valence_top_at": "zone-boundary point k = (0.5, 0, 0.5)", "conduction_bottom_at": "Γ", "valence_spin_splitting_meV": 0, "valence_spin_splitting_coefficient_α_eV_Å": 0, "conduction_spin_splitting_meV": 0, "conduction_spin_splitting_coefficient_α_eV_Å": 0}, "ground_state": {"method": "r²SCAN", "program": "dft", "energy_above_hull_meV_per_atom": 7, "magnetic_order": "none"}, "notes_on_the_results": {"notes": ["Without the coupling, neither edge is a threefold level that lies clear of the other bands, so no split-off energy is given."]}, "run_times": {"this_property": ["r²SCAN+SOC single point with band energies (28 atoms, 32 k-points, with a search for the band edges over many further k-points): 9 s on 16 vCPUs (AMD EPYC)."]}}